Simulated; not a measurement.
{"formula": "MnAl2O4", "space_group": "Imma", "property": "refractive index and optical absorption", "method": {"name": "r²SCAN+U by independent particles, moved to HSE06's gap, without excitons, local fields, phonons or spin–orbit coupling", "program": "dft", "known_error": "We have no test on magnets, and in our tests on 54 other crystals with direct gaps over 1.2 eV, it missed the refractive index measured below the gap by 3% on average."}, "notes": ["In a magnet one shift for all transitions is crude, and those within an ion's own shell, which colour many such crystals, are missing.", "The onsets share the error of HSE06's gap. In our tests on eight chalcogenides of divalent manganese, HSE06 missed the measured gap by 0.3 eV on average, and was about 1 eV too narrow in the one oxide.", "The remaining notes are on the crystal's structure and ground state.", "In our tests on oxides of divalent Mn or Ni, the gap in r²SCAN with a U was mostly too narrow, by up to 1.8 eV.", "r²SCAN+U can choose the wrong magnetic order, or give one to a crystal that really has none."], "structure": {"cell": {"a": 5.682, "b": 5.88, "c": 8.263}, "sites": [["Mn", "4c", 0.25, 0.25, 0.25], ["Al", "4a", 0, 0, 0], ["Al", "4e", 0, 0.25, 0.6381], ["O", "8h", 0, 0.0119, 0.7714], ["O", "8i", 0.236, 0.25, 0.9915]], "relaxed_in": "r²SCAN+U (U = 1.7 eV on Mn)", "starting_structure": "a guess, made by putting other elements into another crystal's structure, and relaxing or resizing it with learned potentials"}, "values": {"refractive_index_at_long_wavelengths": 1.8, "electronic_permittivity": 3.24, "refractive_index_at_589_nm": 1.82, "refractive_index_at_589_nm_by_polarisation": {"along a": 1.82, "along b": 1.83, "along c": 1.81}, "birefringence_at_long_wavelengths": 0.013, "birefringence_at_589_nm": 0.016, "abbe_number": 48, "onset_of_direct_absorption_at_1_per_μm_eV": 4.44, "onset_above_band_gap_eV": 1.3, "onset_of_direct_absorption_at_10_per_μm_eV": 6.32, "direct_absorption_at_589_nm_per_μm": 0, "efficiency_of_an_ideal_solar_cell_0.5_μm_thick_by_direct_absorption_percent": 0.3}, "measured": ["Measured on MnAl2O4 (galaxite, spinel, Fd-3m): refractive index 1.856 (at 589 nm).", "Measured on MnAl2O4 (spinel, Fd-3m): refractive index 1.848 (at 589 nm).", "Measured on MnAl2O4 (spinel, Fd-3m): refractive index 1.8 (at 589 nm)."], "ground_state": {"method": "r²SCAN+U", "program": "dft", "energy_above_hull_meV_per_atom": 125, "magnetic_order": "antiferromagnetic"}, "notes_on_the_results": {"notes": ["Every transition is moved up by 0.90 eV, which makes the least direct gap 3.14 eV, as in HSE06. That is also its band gap.", "The transition across r²SCAN+U's least direct gap is forbidden or nearly so: its Kane energy 2|p|²/m is under 0.01 eV. The first transition at that point whose mean Kane energy is 1 eV or more lies 2.80 eV higher.", "Direct absorption that is under 1 per μm, but can still matter in a thick piece, begins at the least direct gap of 3.14 eV.", "Some polarisation reaches 1 per μm at 4.28 eV, and at 4.59 eV all of them do, a spread of 0.32 eV. By axis, it is first reached at 4.49 eV along a, 4.28 eV along b and 4.59 eV along c.", "Up to 10 eV, the mean ε₂, smoothed by 0.1 eV, has peaks of 0.49 at 5.3 eV and 1.5 at 7.3 eV.", "Sunlight (AM1.5G) offers 1.2 mA/cm² above the band gap of 3.14 eV, of which a film 500 nm thick on a mirror, with no reflection at its front, absorbs 0.1. With only the radiative loss of a perfect absorber with that gap, a film's efficiency would be 0.3%.", "The remaining notes are on the crystal's structure and ground state.", "The crystal lies 125 meV per atom above another structure of this formula, one from the Materials Project in space group Fd-3m."]}, "run_times": {"this_property": ["HSE06 single point with band energies (28 atoms, 24 k-points, bands at 5 k-points, spin-polarised): 25 s on 16 vCPUs (AMD EPYC).", "r²SCAN+U single point with independent-particle optics (28 atoms, 150 k-points, 75-point k-mesh for the optics, 178 bands, k·p interpolation between the k-points, spin-polarised): 39 s on 16 vCPUs (AMD EPYC).", "r²SCAN+U single point with independent-particle optics (28 atoms, 150 k-points, 1 k-point for the optics, 57 empty bands, spin-polarised): 47 s on 16 vCPUs (AMD EPYC).", "Together these used 30 vCPU-minutes."]}}